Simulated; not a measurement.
{"formula": "HfRh2Al5", "space_group": "I4/mmm", "property": "Bader charges", "method": {"name": "r²SCAN, with Bader's analysis of the density", "program": "our DFT code", "known_error": "In our tests on over 100 crystals, our DFT code's and VASP's mean charges of an element differed by 0.01 e in the median, and by about 0.3 e at most, in perchlorates, where our DFT code's match a calculation with all the electrons."}, "notes": ["Sites are numbered by element in the order of the structure's list, and are given only where an element's atoms differ by 0.05 e or more.", "A Bader charge is not an oxidation state: in a salt it's usually smaller, and in an alloy it also counts how the atoms share the space.", "Our own script averages the atoms' charges, and gives any maximum of the density on a bond between two like atoms of a non-metal or metalloid to those atoms.", "Electrons between the atoms, as in an electride, count as an atom's unless the density has a maximum there.", "The values leave out spin–orbit coupling."], "structure": {"cell": {"a": 4.06, "c": 14.858}, "sites": [["Hf", "2a", 0, 0, 0], ["Rh", "4e", 0, 0, 0.2385], ["Al", "2b", 0, 0, 0.5], ["Al", "8g", 0, 0.5, 0.1441]], "relaxed_in": "r²SCAN", "starting_structure": "a calculated one from the Alexandria database"}, "values": {"mean_charges_e": {"Hf": 0.82, "Rh": -2.65, "Al": 0.89}, "charges_of_unlike_sites_e": {"Al1": -0.4, "Al2": 1.22}, "mean_basin_volumes_Å3": {"Hf": 17.2, "Rh": 24.1, "Al": 11.4}}, "ground_state": {"method": "r²SCAN", "program": "our DFT code", "energy_above_hull_meV_per_atom": 69, "magnetic_order": "none"}, "run_times": {"this_property": ["Our DFT code, r²SCAN single point with Bader charges (8 atoms, 800 k-points): 26 s on 4 vCPUs (AMD EPYC)."]}}